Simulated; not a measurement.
{"formula": "Ag4HfF10", "space_group": "I4/m", "property": "orbital make-up of the electronic states", "method": {"name": "r²SCAN, with Löwdin's projections of the states", "program": "our DFT code", "known_error": "In our tests on 61 crystals, our DFT code and VASP agreed within 0.05 eV on a centre and 1 point on a share nine times in ten, but another choice of orbitals often changes a share by 10 to 60% of itself, and typically moves a centre by 0.1 eV, or by 0.3 for an early metal's d and 0.7 for a metal's p."}, "notes": ["Our DFT code projects the states on free atoms' orbitals, made orthogonal by Löwdin's method, and our own script averages over energy, so counts and shares are approximate.", "A shell's centre is the mean energy of the middle 80% of its filled states, over all its element's atoms, and its marks are the means around their 10% and 90% points. Its count includes its share of the bonds, so a formally empty shell has one too.", "What a shell has below the lowest energy that is counted, as in the 2s bands of N, O and F, is left out, so its count can be short.", "Energies are from the Fermi level, and states are counted down to −12 eV. A shell may have gaps between its marks, so its centre is a mean and needn't be a level. Weight in a distant band can pull a mark far out, and the centre too.", "Densities of states are of both spins, and are converged to about 5%, except beside narrow peaks and in dips. Those at the Fermi level are averaged over about 0.1 eV, so beside a steep edge they take in its tail.", "The rest of the states lies in shells that aren't named, such as most elements' outer s, or in no orbital, as between the atoms. Most metals' empty p shells aren't projected on, so their neighbours' counts and shares take in part of that weight.", "These states are calculated without spin–orbit coupling, which would split Hf 5d.", "The remaining notes are on the crystal's structure and ground state.", "Without a U, r²SCAN can turn an insulating oxide or halide with moments into a metal.", "r²SCAN can give a metal moments that are too large, or that the real one lacks, and can choose the wrong order."], "caution": "The crystal's structure or ground state is in some doubt; see the notes after the results.", "structure": {"cell": {"a": 8.612, "c": 5.404}, "sites": [["Ag", "8h", 0.1968, 0.4114, 0], ["Hf", "2a", 0, 0, 0], ["F", "4d", 0, 0.5, 0.25], ["F", "16i", 0.1146, 0.1649, 0.2274]], "relaxed_in": "r²SCAN", "starting_structure": "a calculated one from the Alexandria database"}, "values": {"filled_shells": {"Ag 4d": {"electrons_per_atom": 9.6, "centre_eV": -1.78, "lower_mark_eV": -4.3, "upper_mark_eV": -0.7}, "Hf 5d": {"electrons_per_atom": 1.4, "centre_eV": -5.17, "lower_mark_eV": -5.8, "upper_mark_eV": -2.7}, "F 2p": {"electrons_per_atom": 5.6, "centre_eV": -4.03, "lower_mark_eV": -5.5, "upper_mark_eV": -1.7}}, "states_at_the_fermi_level_per_eV_per_atom": 0.38, "mean_states_per_eV_per_atom_in_ranges_from_the_fermi_level": {"−1.5 to 0 eV": 0.89, "−0.3 to 0 eV": 0.18, "0 to 0.3 eV": 0.45, "0 to 1.5 eV": 0.09}, "shares_at_the_fermi_level_percent": {"Ag 4d": 69, "F 2p": 30, "the rest": 1}, "states_at_the_fermi_level_per_eV_per_atom_of_its_element": {"Ag 4d": 0.98, "Hf 5d": 0.026, "F 2p": 0.17}}, "ground_state": {"method": "r²SCAN", "program": "our DFT code", "energy_above_hull_meV_per_atom": 45, "magnetic_order": "ferromagnetic", "kind_of_order_is_decided_in_this_method": false}, "notes_on_the_results": {"notes": ["Within 1.5 eV of the Fermi level the density of states, per eV and atom and averaged over about 0.1 eV, is highest (1.58) at −0.70 eV. It stays above half of that from −2.08 to −0.58 eV, which reaches beyond those 1.5 eV. Within 1.5 eV of the Fermi level it is lowest (0.000) at the upper end of that range.", "The remaining notes are on the crystal's structure and ground state.", "The magnetic order is undecided, since the lowest states are too close to rank with confidence.", "The ground state's Fermi level lies about 0.2 eV below a gap of about 2.6 eV, with 2 holes between them for every 15 atoms."]}, "run_times": {"this_property": ["Our DFT code, r²SCAN single point with density of states (15 atoms, 8×8×8 k-mesh, 14×14×14 k-mesh for the density of states, spin-polarised): 80 s on 16 vCPUs (AMD EPYC)."]}}